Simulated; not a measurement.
{"formula": "YBiO4", "space_group": "P2/c", "property": "lattice thermal conductivity", "of": {"temperature_K": 300}, "method": {"name": "the phonons' Boltzmann equation with three-phonon, four-phonon and isotope scattering, and wave-like tunnelling between branches, on forces from r²SCAN", "program": "The DFT code, phono3py 4.13 and FourPhonon 1.3, with our own scripts for the force constants", "known_error": "In our test of r²SCAN near 300 K on 44 crystals that are bonded in three dimensions, it lay typically 13% above single crystals' measured values and 50% above polycrystals', and one in ten was off by a factor of 2."}, "notes": ["The crystal is taken as perfectly ordered, and any mixing of its elements on one kind of site, as in a solid solution, would usually lower the conductivity, and greatly if their masses differ widely.", "The conductivity is a mean over directions, for the perfect lattice as it is at 0 K, whether or not that survives to this temperature.", "The force constants were fitted to the forces in 118 randomly displaced supercells, with Born charges found by perturbation theory with r²SCAN.", "The strongest bonds set the cubic forces' share, which says little of a loosely held atom.", "The carriers' medians are weighted by the heat that each mode carries, and that of the free path needn't be the product of the other two. These medians follow whichever modes still carry the heat, so more scattering can raise them.", "Branches are counted from the lowest at each wavevector.", "The phonons' mesh has 729 wavevectors, and a listed mode's share of the heat is that of all its equivalent wavevectors together. The modes nearest Γ also stand for the longer waves that the mesh misses, so their shares, and those of the lowest frequencies, depend on the mesh.", "Tunnelling between branches is in the conductivity, and is left out of the shares of the heat and of the medians.", "The grains' walls are taken to scatter every phonon. The values by axis within one grain have the bulk crystal's tunnelling.", "An element's sites are numbered in the order in which the structure lists them.", "Wavevectors q are in the reciprocal axes of the conventional cell.", "The vibrations are calculated without spin–orbit coupling, which can shift them with such heavy atoms.", "The remaining notes are on the crystal's structure and ground state.", "The gap in r²SCAN is typically 20 to 30% too narrow, by our tests."], "values": {"conductivity_W_per_m_K": 3.6, "conductivity_by_axis_W_per_m_K": {"a": 4.2, "b": 2.7, "c": 3.7}, "principal_conductivities_W_per_m_K": [2.7, 3.6, 4.4], "isotopically_pure_conductivity_W_per_m_K": 3.6, "conductivity_in_100_nm_grains_W_per_m_K": 2.7, "conductivity_by_axis_within_one_100_nm_grain_W_per_m_K": {"a": 3.0, "b": 2.2, "c": 3.0}, "frequency_below_which_heat_is_carried_in_100_nm_grains_cm-1": {"50%": 84, "90%": 354}, "percent_of_heat_by_the_lowest_three_branches_in_100_nm_grains": 54, "lattice_thermal_diffusivity_mm2_per_s": 1.4, "isochoric_heat_capacity_MJ_per_m3_K": 2.51, "heat_carriers": {"median_free_path_nm": 12, "median_speed_km_per_s": 2.6, "median_lifetime_ps": 4.9, "percent_of_heat_capacity_that_carries_half_the_heat": 1.3}, "frequency_below_which_heat_is_carried_cm-1": {"50%": 62, "90%": 301}, "percent_of_heat_by_frequency_cm-1": {"0 to 50": 42, "50 to 100": 24, "100 to 150": 12, "150 to 200": 6, "200 to 250": 2, "250 to 300": 3, "300 to 350": 2, "350 to 400": 2, "400 to 450": 2, "over 450": 3}, "percent_of_heat_by_branch": {"1": 13, "2": 23, "3": 29, "4": 4, "5": 3, "6": 3, "7 to 36": 25}, "modes_that_carry_the_most_heat": [{"branch": 3, "at": "q = (1/9, 0, 0)", "equivalent_wavevectors": 2, "frequency_cm-1": 43, "speed_km_per_s": 6.0, "lifetime_ps": 60, "percent_of_heat": 9.5}, {"branch": 3, "at": "q = (0, 0, 1/9)", "equivalent_wavevectors": 2, "frequency_cm-1": 39, "speed_km_per_s": 5.5, "lifetime_ps": 32, "percent_of_heat": 4.1}, {"branch": 2, "at": "q = (1/9, 1/9, 0)", "equivalent_wavevectors": 4, "frequency_cm-1": 31, "speed_km_per_s": 3.0, "lifetime_ps": 40, "percent_of_heat": 2.7}, {"branch": 3, "at": "q = (0, 1/9, 0)", "equivalent_wavevectors": 2, "frequency_cm-1": 35, "speed_km_per_s": 5.0, "lifetime_ps": 23, "percent_of_heat": 2.3}, {"branch": 2, "at": "q = (0, 1/9, 1/9)", "equivalent_wavevectors": 4, "frequency_cm-1": 29, "speed_km_per_s": 3.1, "lifetime_ps": 28, "percent_of_heat": 1.9}, {"branch": 3, "at": "q = (0, 1/9, 1/9)", "equivalent_wavevectors": 4, "frequency_cm-1": 47, "speed_km_per_s": 4.6, "lifetime_ps": 12, "percent_of_heat": 1.8}, {"branch": 2, "at": "q = (1/9, 0, −1/9)", "equivalent_wavevectors": 2, "frequency_cm-1": 30, "speed_km_per_s": 3.0, "lifetime_ps": 39, "percent_of_heat": 1.4}, {"branch": 3, "at": "q = (1/9, 1/9, 0)", "equivalent_wavevectors": 4, "frequency_cm-1": 51, "speed_km_per_s": 5.0, "lifetime_ps": 7.1, "percent_of_heat": 1.3}], "heat_capacity_weighted_anharmonic_linewidth_percent_of_frequency": 2.9, "cubic_forces_at_classical_thermal_displacements_percent_of_harmonic": 16, "four_phonon_percent_of_heat_carrying_phonons_scattering": 7, "tunnelling_percent_of_conductivity": 10}, "structure": {"cell": {"a": 5.251, "b": 5.509, "c": 5.469, "beta": 94.39}, "sites": [["Y", "2e", 0, 0.2341, 0.25], ["Bi", "2f", 0.5, 0.7147, 0.25], ["O", "4g", 0.2442, 0.0593, 0.5709], ["O", "4g", 0.2529, 0.4508, 0.9779]], "relaxed_in": "r²SCAN", "starting_structure": "a calculated one, made by putting other elements into a structure from the Materials Project or the Crystallography Open Database and relaxing it with the learned potential PET-OMat"}, "ground_state": {"method": "r²SCAN", "program": "dft", "energy_above_hull_meV_per_atom": 0, "magnetic_order": "none"}, "notes_on_the_results": {"notes": ["The direction of the lowest principal value lies along b.", "The conductivity would be 7% higher without four-phonon scattering, and 2% lower in the relaxation-time approximation.", "Our own correction for the longest sound waves, which phono3py's mesh samples poorly, gives 12% of the conductivity.", "Tunnelling isn't calculated again for the mean values without four-phonon scattering, with one isotope of each element and in grains, but is held at 0.34 W/(m K).", "By the fitted force constants, the lowest optical mode at Γ is 87 cm⁻¹, moving the atoms mostly along b, with 71% of its kinetic energy on Bi, 19% on O (12% on O2) and 11% on Y; and the lowest mode of the waves that double the cell, at q = (1/2, 0, 0), is 46 cm⁻¹, with 34% of its kinetic energy on Y, 34% on Bi and 32% on O (18% on O2 and 13% on O1).", "A separate calculation of its harmonic spectrum, by frozen waves, found no imaginary mode at its own wavevectors."]}, "run_times": {"this_property": ["Drawing of randomly displaced supercells: 2 s on 4 vCPUs (AMD EPYC).", "r²SCAN single point, 118 runs: from 9 s (48 atoms, 12 k-points) to 23 s (60 atoms, 18 k-points) on 16 vCPUs (AMD EPYC), summing to 28 min.", "r²SCAN single point, 4 runs (36 atoms): from 12 s to 21 s (both of those: 9 k-points) on 4 vCPUs (AMD EPYC), summing to 73 s.", "r²SCAN DFPT permittivity and Born charges with their ground state (12 atoms, 150 k-points, further k-points of its own for the field's response): 91 s on 16 vCPUs (AMD EPYC).", "phono3py and FourPhonon, phonon Boltzmann transport with three-phonon scattering and randomly sampled four-phonon processes, after a fit of force constants to given forces (12 atoms, 729 three-phonon q-points): 5.9 min on 16 vCPUs (Intel Xeon).", "Together these used 9.4 vCPU-hours."]}}